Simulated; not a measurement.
{"formula": "YCo5", "space_group": "P6/mmm", "property": "a calculation that gave no result", "of": {"calculation": "the vibrations' shifts with pressure"}, "method": {"name": "the vibrations' shifts with pressure, for the crystal as relaxed in r²SCAN", "program": "dft"}, "notes": ["The remaining notes are on the crystal's structure and ground state.", "A real form can lie above another if it is made at high pressure or temperature. DFT can also misrank two forms, as r²SCAN puts rutile above anatase, and hcp Co above bcc.", "r²SCAN puts the magnetic metals Cr, Fe and Co too low in energy beside many of their compounds, so one that has been made can seem unstable, most of all where that element is among its competing phases.", "r²SCAN can give a metal moments that are too large, or that the real one lacks, and can choose the wrong order."], "caution": "The crystal's structure or ground state is in some doubt; see the notes after the results.", "structure": {"cell": {"a": 4.95, "c": 3.893}, "sites": [["Y", "1a", 0, 0, 0], ["Co", "2c", "1/3", "2/3", 0], ["Co", "3g", 0.5, 0, 0.5]], "relaxed_in": "r²SCAN", "starting_structure": "a measured one from the Crystallography Open Database"}, "ground_state": {"method": "r²SCAN", "program": "dft", "energy_above_hull_meV_per_atom": 24, "magnetic_order": "ferromagnetic"}, "notes_on_the_results": {"notes": ["The force constants of the relaxed, squeezed and stretched cells couldn't all be had. The electrons, or their response, did not reach self-consistency.", "The remaining notes are on the crystal's structure and ground state.", "The search of magnetic orders also led to another form, with space group Cmmm and 13.86 Å³ per atom, which is 11 meV per atom lower.", "Another structure of this formula, one built by analogy with a form of LaCo₅, in space group Imma, lies 12 meV per atom below the crystal."]}, "run_times": {"this_calculation": ["r²SCAN relaxation in a fixed cell, 7 runs (6 atoms, 1,300 k-points, spin-polarised, 1 step): 21 to 41 s each on 16 vCPUs (AMD EPYC), summing to 3.0 min.", "r²SCAN finite-difference Γ-point phonons with their ground state, with its SCF unconverged, 4 runs (6 atoms, 1,300 k-points, spin-polarised): 3.6 to 9.5 min each on 16 vCPUs (AMD EPYC), summing to 26 min.", "Together these used 7.7 vCPU-hours."]}}